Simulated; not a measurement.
{"formula": "NaBa2OsO6", "space_group": "Fm-3m", "property": "electric field gradients and quadrupole couplings", "method": {"name": "r²SCAN", "program": "dft", "known_error": "In our tests on 74 crystals, none a known magnet or with a U, 83 quadrupole couplings lay typically 10% from the measured ones, but small ones can be far off, and in four salts with nearly degenerate d orbitals Fe's Mössbauer splittings were mostly 1.6 to 3 times too large."}, "notes": ["The gradients are for atoms at rest. Vzz is the tensor's principal value of largest size. A coupling is the size of eQVzz/h, for the isotope's tabulated quadrupole moment Q (Stone, IAEA, INDC(NDS)-0833, 2021).", "Spin–orbit coupling is left out, which can move the gradients at and beside Os. In our tests it moved some heavy elements' by next to nothing, and Bi's in Bi₂Se₃ by over half.", "The gradients are those of the magnetic state, whose order, uneven filling of the orbitals or slight distortion can give a site a gradient or an asymmetry that the structure's symmetry forbids. Where it makes a site's atoms differ, the largest is given. An NQR line leaves out the hyperfine field of that order, which would split it.", "The remaining notes are on the crystal's structure and ground state.", "Without a U, r²SCAN can turn an insulating oxide or halide with moments into a metal.", "The magnetic orders were compared without spin–orbit coupling, which is strong on Os, and can change which is lowest.", "r²SCAN can give a metal moments that are too large, or that the real one lacks, and can choose the wrong order."], "caution": "The crystal's structure or ground state is in some doubt; see the notes after the results.", "values": {"sites": {"Na": {"Vzz_1e21_V_per_m2": 0.0}, "Ba": {"Vzz_1e21_V_per_m2": 0.0}, "Os": {"Vzz_1e21_V_per_m2": 0.0}, "O": {"Vzz_1e21_V_per_m2": 2.25, "asymmetry": 0.0, "Vzz_axis": "along ⟨100⟩ (towards a neighbouring Os)", "isotope": "17O", "quadrupole_coupling_size_MHz": 1.39, "highest_NQR_line_MHz": 0.418}}}, "structure": {"cell": {"a": 8.278}, "sites": [["Na", "4a", 0, 0, 0], ["Ba", "8c", 0.25, 0.25, 0.25], ["Os", "4b", 0.5, 0.5, 0.5], ["O", "24e", 0.2728, 0, 0]], "relaxed_in": "r²SCAN", "starting_structure": "a measured one from the Crystallography Open Database"}, "ground_state": {"method": "r²SCAN", "program": "dft", "energy_above_hull_meV_per_atom": 0, "magnetic_order": "ferromagnetic"}, "notes_on_the_results": {"notes": ["Among the atoms of O, Vzz lies along 3 different directions.", "By Löwdin's projections, O's p orbital along the axis of Vzz holds 1.61 electrons, and the two across it 1.65 each on average. These counts move charge from anions to cations, so they compare only between sites with like neighbours, and to about 0.03 electron. In our tests an imbalance of under 0.2 electron followed the gradient poorly.", "The remaining notes are on the crystal's structure and ground state.", "The Os ions lie on a symmetry axis and, by a rough count from the net moment, may have their d level partly filled. Uniform strains that split it led to no clearly lower state, but no run started from a Jahn–Teller distortion that alternates from ion to ion. So r²SCAN could have missed a gap that needs such a distortion, or an order of the orbitals or charges."]}, "run_times": {"this_property": ["r²SCAN single point with electric field gradients, 2 runs (10 atoms, spin-polarised): 16 s (11×11×11 k-mesh) and 22 s (14×14×14 k-mesh) on 16 vCPUs (AMD EPYC).", "r²SCAN single point (10 atoms, 1,024 k-points, spin-polarised): 2.1 min on 4 vCPUs (Intel Xeon).", "Together these used 19 vCPU-minutes."]}}